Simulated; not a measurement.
{"title": "Co-reactant's ligand exchange, on α-cristobalite SiO₂(101) with 4.9 single silanols per nm²: first Hf(NEtMe)₄ binds at O–H and loses NEtMe as HNEtMe; then H₂O replaces the grafted group's NEtMe with OH, releasing HNEtMe (twice); and in this step H₂O replaces the grafted group's NEtMe with OH, releasing HNEtMe", "sort": "co-reactant's ligand exchange", "process": "Steps of this sort occur in a co-reactant's half-cycle of atomic layer deposition. These molecules and this surface are one of many combinations that were calculated for comparison, and need not be a working process.", "equation": "O–Hf(NEtMe)(OH)₂* + H₂O → O–Hf(OH)₃* + HNEtMe", "notation": "A star marks what is bound to the surface. The atoms before a grafted atom count the surface's hydrogens that its ligands have taken, and it may be bonded to more. NEtMe is ethylmethylamido.", "surface": "α-cristobalite SiO₂(101) with 4.9 single silanols per nm², carrying the product of O–H* + Hf(NEtMe)₄ → O–Hf(NEtMe)₃* + HNEtMe, and then of O–Hf(NEtMe)₃* + H₂O → O–Hf(NEtMe)₂(OH)* + HNEtMe, and then of O–Hf(NEtMe)₂(OH)* + H₂O → O–Hf(NEtMe)(OH)₂* + HNEtMe. Its Hf atom is bonded to one O and one OH of the face's own", "molecules": ["Hf(NEtMe)₄, tetrakis(ethylmethylamido)hafnium (TEMAH)", "H₂O, water", "HNEtMe, ethylmethylamine"], "series": [{"series": "on α-cristobalite SiO₂(101) with 4.9 single silanols per nm²: first M(NEtMe)₄ binds at O–H and loses NEtMe as HNEtMe; then H₂O replaces the grafted group's NEtMe with OH, releasing HNEtMe (twice); and in this step H₂O replaces the grafted group's NEtMe with OH, releasing HNEtMe", "what_changes": "the central atom M", "here": "Hf"}, {"series": "on α-cristobalite SiO₂(101) with 4.9 single silanols per nm²: first HfL₄ binds at O–H and loses L as HL; then H₂O replaces the grafted group's L with OH, releasing HL (twice); and in this step H₂O replaces the grafted group's L with OH, releasing HL", "what_changes": "the ligand L", "here": "NEtMe"}, {"series": "on α-cristobalite SiO₂(101) with 4.9 single silanols per nm²: H₂O replaces one NEtMe of grafted Hf(NEtMe)₄ after another", "what_changes": "the number of ligands already replaced", "here": 2}], "method": {"slab": "The slab was cut from the bulk crystal, with two sheets of tetrahedra. Its lowest layers are held at the bulk's places, and their cut bonds are capped with H. Its top was annealed with the learned potential PET-MAD-S 1.6, and r²SCAN+rVV10 then chose among several forms. The cell has r²SCAN+rVV10's own lattice constants. For this record DFT relaxed all but the 40 held atoms of the slab's 128 (HfSi₃₂C₃H₂₅NO₆₆), in a periodic cell of 12.86 by 12.86 Å at 99° (1.63 nm²) that is 27.5 Å high.", "dft": "Plane-wave PAW DFT in our DFT code, with a cutoff of 540 eV (around which the plane waves fade out), the Γ point alone, Gaussian smearing of 0.01 eV and a dipole correction. Each gas is one molecule in a box, at the same cutoff. Structures were converged on r²SCAN+rVV10's own forces, to 0.03 eV/Å unless a doubt says otherwise, by our optimiser, in which a learned potential only chooses the next point. Each energy is then a single point with a search for lower electronic states, magnetic ones included. The values in HSE06-D3(BJ), rev-vdW-DF2, RPBE and ωB97M-V are such single points on r²SCAN+rVV10's structures, and not those methods' own minima or saddles. RPBE has no dispersion term, so can put a state that dispersion binds, as it does a large adsorbed molecule, far too high.", "search": "Paths were searched with the potential PET-MAD (PET-MAD-S 1.6, learned from r²SCAN without spin), with D3(BJ) added. From 3 choices of reacting atoms it relaxed 206 poses with the bonds half made, tried to climb from 32 of them to saddles, and drove the bonds from 20 other starts, and found 31 paths, repeats included. The choices were of these sorts: at the grafted Hf, with the molecule's hydrogen going straight to the NEtMe; at the grafted Hf, with the molecule's proton passed on by an OH bonded to one Si; at the grafted Hf, with the molecule's proton passed on by an OH bonded to one Hf and one Si. A second learned potential made 158 further searches for saddles and relaxed 200 poses of the adsorbed gas. 6 of the lowest paths were then tried in DFT. The record gives one that runs downhill from the gas if there is one, and otherwise the lowest, preferring those without side reactions. Each saddle has a negative curvature in DFT, and was followed down on both sides. A lower path, or another reaction altogether, may exist. Any barrier between the gas and the path's start wasn't searched for in DFT.", "zero_point_terms": "They are harmonic, from the vibrations of 19 atoms at and around the reacting bonds, with all the others held. Each is for r²SCAN+rVV10's own states, and needn't suit a method whose value is between others. None is given for a value whose free molecule isn't wholly among those atoms.", "warnings": "The optimiser's points go through the program's interface for dynamics, which can warn of a trajectory's energy whenever the search jumps to an unrelated structure. A real change of electronic state at a given structure shows against its single point, and is then listed as a doubt."}, "known_errors": ["This sort of step missed our check against measurements. Against 4 measured apparent activation energies, of silanes with silica's OH and of water with Al–CH₃, with zero-point terms added, r²SCAN+rVV10 was off by 0.27 eV on average (31% of their mean size), and too low in 2. On the same structures the error was 0.26 eV (30%) in HSE06-D3(BJ), 0.28 eV (33%) in rev-vdW-DF2, 0.48 eV (56%) in RPBE. Of 5 differences over 0.3 eV between those cases, r²SCAN+rVV10 had the right sign in 3, and was off by 0.45 eV (55%) on average. One reference was measured in supercritical CO₂, and one is our slope through two measured rates. No barrier of a metal precursor, or on a nitride, was checked. As a rough test of energies, one molecule's ligand exchanges in r²SCAN+rVV10 released this share of a whole cycle's measured heat, which includes the film's condensation: 72% for Al₂O₃.", "In 97 random steps of this kind, searched with one potential, a second search with twice the tries found a path more than 0.1 eV lower, or one with no barrier, in 16, where barriers averaged 0.9 eV. Three slower ones hadn't ended, and neither search can find a mechanism that wasn't among its routes.", "On our structures, mostly of non-metals, VASP's single points repeated 133 of r²SCAN+rVV10's barriers to 0.008 eV on average (1% of their mean size), and 159 reaction energies to 0.012 eV (1%). A finer k-mesh moved such values by under 0.01 eV on average (under 1%), and by 0.17 eV at most.", "Energies are electronic ones, extrapolated to no smearing, with no zero-point, thermal or entropy terms and no spin–orbit coupling. They hold for this slab and coverage, and the slab's size wasn't varied for this case."], "reacting_bonds": {"site_and_mechanism": "at the grafted Hf, with the molecule's hydrogen going straight to the NEtMe", "bonds_to_form": ["H130–N114", "Hf111–O129"], "bonds_to_break": ["O129–H130"], "bonds_free_to_break_or_stay": ["Hf111–N114"]}, "outcome": "One saddle was found on the path. The path's largest rise is from the path's end to the products apart.", "values": [{"quantity": "barrier", "definition": "The energy of the saddle less that of the adsorbed complex. The path itself starts 0.11 eV above the latter, and no barrier between those two was calculated.", "eV": {"r²SCAN+rVV10": 0.17, "HSE06-D3(BJ)": 0.15, "rev-vdW-DF2": 0.13, "RPBE": 0.16, "ωB97M-V": 0.23}, "agreement": "The slab's 4 methods with dispersion span 0.10 eV, or 59% of r²SCAN+rVV10's value.", "zero_point_term_to_add_eV": {"r²SCAN+rVV10": -0.08}}, {"quantity": "saddle's energy from the gas", "definition": "The energy of the saddle less that of the reactants apart. It's negative where the saddle lies below the gas's level.", "eV": {"r²SCAN+rVV10": -0.59, "HSE06-D3(BJ)": -0.47, "rev-vdW-DF2": -0.48, "RPBE": 0.07, "ωB97M-V": -0.49}, "agreement": "The slab's 4 methods with dispersion agree on the sign, and span 0.12 eV, or 20% of r²SCAN+rVV10's value. RPBE, without dispersion, has the opposite sign to r²SCAN+rVV10.", "zero_point_term_to_add_eV": {"r²SCAN+rVV10": 0.01}}, {"quantity": "reverse barrier", "definition": "The energy of the saddle less that of the path's end.", "eV": {"r²SCAN+rVV10": 1.08, "HSE06-D3(BJ)": 1.05, "rev-vdW-DF2": 1.01, "RPBE": 0.84, "ωB97M-V": 1.19}, "agreement": "The slab's 4 methods with dispersion span 0.18 eV, or 17% of r²SCAN+rVV10's value.", "zero_point_term_to_add_eV": {"r²SCAN+rVV10": -0.14}}, {"quantity": "largest rise", "definition": "Each method's own largest rise from one state to a later one, between the reactants and the products, among the states that it calculated. In r²SCAN+rVV10 it's from the path's end to the products apart.", "eV": {"r²SCAN+rVV10": 1.1, "HSE06-D3(BJ)": 1.01, "rev-vdW-DF2": 0.96, "RPBE": 0.16, "ωB97M-V": 1.12}, "agreement": "The slab's 4 methods with dispersion span 0.16 eV, or 15% of r²SCAN+rVV10's value."}, {"quantity": "adsorption energy", "definition": "The energy of the adsorbed complex less that of the reactants apart. It's negative where the gas binds, before it reacts. Only places near the reacting sites were searched.", "eV": {"r²SCAN+rVV10": -0.76, "HSE06-D3(BJ)": -0.62, "rev-vdW-DF2": -0.61, "RPBE": -0.09, "ωB97M-V": -0.73}, "agreement": "The slab's 4 methods with dispersion agree on the sign, and span 0.15 eV, or 20% of r²SCAN+rVV10's value. RPBE, without dispersion, has the same sign as r²SCAN+rVV10.", "zero_point_term_to_add_eV": {"r²SCAN+rVV10": 0.1}}, {"quantity": "reaction energy", "definition": "The energy of the products apart less that of the reactants apart. It's negative where the step releases energy. The surface after was relaxed from this path's end, and may not be in its lowest form.", "eV": {"r²SCAN+rVV10": -0.56, "HSE06-D3(BJ)": -0.51, "rev-vdW-DF2": -0.53, "RPBE": -0.74, "ωB97M-V": -0.57}, "agreement": "The slab's 4 methods with dispersion agree on the sign, and span 0.06 eV, or 11% of r²SCAN+rVV10's value. RPBE, without dispersion, has the same sign as r²SCAN+rVV10."}, {"quantity": "reaction energy before anything leaves", "definition": "The energy of the path's end less that of the reactants apart.", "eV": {"r²SCAN+rVV10": -1.67, "HSE06-D3(BJ)": -1.52, "rev-vdW-DF2": -1.5, "RPBE": -0.77, "ωB97M-V": -1.68}, "agreement": "The slab's 4 methods with dispersion agree on the sign, and span 0.18 eV, or 11% of r²SCAN+rVV10's value. RPBE, without dispersion, has the same sign as r²SCAN+rVV10.", "zero_point_term_to_add_eV": {"r²SCAN+rVV10": 0.16}}, {"quantity": "desorption energy of what leaves", "definition": "The energy of the products apart less that of the path's end. It includes the surface's relaxation afterwards, and no barrier to it was searched for.", "eV": {"r²SCAN+rVV10": 1.1, "HSE06-D3(BJ)": 1.01, "rev-vdW-DF2": 0.96, "RPBE": 0.03, "ωB97M-V": 1.12}, "agreement": "The slab's 4 methods with dispersion agree on the sign, and span 0.16 eV, or 15% of r²SCAN+rVV10's value."}], "rate_constants": {"about": "log₁₀ of rates in s⁻¹ over one saddle at one site, by harmonic transition-state theory. Each takes its method's energies, and r²SCAN+rVV10's quantum vibrations of the atoms that the zero-point terms cover, with those under 50 cm⁻¹ raised to that. The spread is that of the methods with dispersion. It isn't the whole error, since tunnelling, other paths, anharmonic motion and the other atoms' entropy are left out. None is given where a barrier is too low for the theory, or from a molecule that the method binds by under 3kT. They haven't been checked against measurements, and aren't rates of growth or etching.", "tables": [{"of": "From the adsorbed complex over the saddle. The molecule can desorb instead, so this doesn't rank gases by how readily they react. Another stretch of the step rises by more than this barrier, so the whole step can be slower.", "rates": [{"celsius": 100, "log10_per_second": {"r²SCAN+rVV10": 11.1, "HSE06-D3(BJ)": 11.4, "rev-vdW-DF2": 11.6, "RPBE": null, "ωB97M-V": 10.2}, "spread_in_decades": 1.4}, {"celsius": 200, "log10_per_second": {"r²SCAN+rVV10": 11.3, "HSE06-D3(BJ)": 11.5, "rev-vdW-DF2": 11.7, "RPBE": null, "ωB97M-V": 10.6}, "spread_in_decades": 1.1}, {"celsius": 300, "log10_per_second": {"r²SCAN+rVV10": 11.4, "HSE06-D3(BJ)": 11.6, "rev-vdW-DF2": 11.8, "RPBE": null, "ωB97M-V": 10.8}, "spread_in_decades": 1.0}, {"celsius": 400, "log10_per_second": {"r²SCAN+rVV10": 11.5, "HSE06-D3(BJ)": 11.7, "rev-vdW-DF2": 11.8, "RPBE": null, "ωB97M-V": 11.0}, "spread_in_decades": 0.8}]}, {"of": "Backwards from the path's end over the saddle. The molecule can desorb instead, so this doesn't rank gases by how readily they react.", "rates": [{"celsius": 100, "log10_per_second": {"r²SCAN+rVV10": 0.2, "HSE06-D3(BJ)": 0.6, "rev-vdW-DF2": 1.1, "RPBE": null, "ωB97M-V": -1.4}, "spread_in_decades": 2.5}, {"celsius": 200, "log10_per_second": {"r²SCAN+rVV10": 2.9, "HSE06-D3(BJ)": 3.2, "rev-vdW-DF2": 3.6, "RPBE": null, "ωB97M-V": 1.7}, "spread_in_decades": 1.9}, {"celsius": 300, "log10_per_second": {"r²SCAN+rVV10": 4.7, "HSE06-D3(BJ)": 4.9, "rev-vdW-DF2": 5.3, "RPBE": null, "ωB97M-V": 3.7}, "spread_in_decades": 1.6}, {"celsius": 400, "log10_per_second": {"r²SCAN+rVV10": 5.9, "HSE06-D3(BJ)": 6.1, "rev-vdW-DF2": 6.4, "RPBE": null, "ωB97M-V": 5.1}, "spread_in_decades": 1.3}]}]}, "notes": ["A separate search over sites and conformers found no product of this equation alone that lies more than 0.05 eV below this path's."], "states": {"about": "All of these are r²SCAN+rVV10's, unless a key names another method. An atom's number is its place in the cell, and a bonded neighbour is any atom within about 1.3 times the sum of the covalent radii, which at a saddle can be a mere contact. Energies count from the surface before the step, with any arriving gas far away. An imaginary wavenumber is from DFT's curvature along a direction that the optimiser's model gave, so its size is a lower limit. Stiff vibrations are the harmonic ones above 1300 cm⁻¹, of the atoms around the reacting bonds alone. A slab's gap and edges are those of the whole thin slab at its k-points, surface states and underside included, so they aren't the material's own. Where a molecule has no bound empty level, its LUMO is a state of its box. The dipole is the whole cell's, and is positive where its positive end is on top.", "in_order": [{"state": "the surface before the step", "is": "a minimum", "lengths_Å": {"Hf111–N114": 2.0}, "bonded_neighbours_Å": {"Hf111": "O98 1.95, O124 1.98, O126 2.03, O103 2.41, N114 2.00", "N114": "C113 1.46, C115 1.46, Hf111 2.00"}, "bader_charges_e": {"Hf111": 2.63, "N114": -1.27}, "gap_eV": {"r²SCAN+rVV10": 4.18, "HSE06-D3(BJ)": 4.92}, "band_edges_from_the_vacuum_eV": {"r²SCAN+rVV10": {"highest_filled": -5.35, "lowest_empty": -1.17}, "HSE06-D3(BJ)": {"highest_filled": -5.98, "lowest_empty": -1.06}}, "dipole_e_Å": 0.39}, {"state": "the arriving gas", "is": "a molecule of H₂O", "lengths_Å": {"O129–H130": 0.96}, "stiff_vibrations_per_cm": [1642, 3811, 3913], "bonded_neighbours_Å": {"O129": "H130 0.96, H131 0.96", "H130": "O129 0.96"}, "bader_charges_e": {"O129": -1.13, "H130": 0.57}, "homo_lumo_gap_eV": {"r²SCAN+rVV10": 7.22, "HSE06-D3(BJ)": 7.97}}, {"state": "the adsorbed complex", "is": "a minimum off the path, the lowest that was found with the gas whole, which may lie at another site", "energy_eV": -0.76, "lengths_Å": {"O129–H130": 0.96, "O129–Hf111": 2.35, "H131–Hf111": 2.77}, "bonded_neighbours_Å": {"Hf111": "O98 1.96, O124 2.04, O126 2.05, O129 2.35, O103 2.46, N114 2.01", "O129": "H130 0.96, H131 0.97, Hf111 2.35", "H130": "O129 0.96", "H131": "O129 0.97"}, "bader_charges_e": {"Hf111": 2.66, "O129": -1.19, "H130": 0.61, "H131": 0.62, "sum over the atoms from the gas": 0.04}, "gap_eV": {"r²SCAN+rVV10": 3.96, "HSE06-D3(BJ)": 4.57}, "dipole_e_Å": 0.56}, {"state": "the path's start", "is": "a minimum", "energy_eV": -0.64, "lengths_Å": {"H130–N114": 2.12, "Hf111–O129": 2.43, "O129–H130": 0.98, "Hf111–N114": 2.05}}, {"state": "the saddle", "is": "a saddle", "energy_eV": -0.59, "lengths_Å": {"H130–N114": 1.48, "Hf111–O129": 2.33, "O129–H130": 1.11, "Hf111–N114": 2.14}, "angles_deg": {"O129–H130–N114": 146, "Hf111–N114–H130": 75, "H130–O129–Hf111": 72, "N114–Hf111–O129": 67}, "imaginary_wavenumber_per_cm": 436, "bonded_neighbours_Å": {"Hf111": "O98 1.95, O124 1.99, O126 2.02, O129 2.33, O103 2.40, N114 2.14, H130 2.25", "N114": "C115 1.46, C113 1.47, Hf111 2.14", "O129": "H131 0.96, H130 1.11, Hf111 2.33", "H130": "O129 1.11, Hf111 2.25"}, "bader_charges_e": {"Hf111": 2.71, "N114": -1.26, "O129": -1.25, "H130": 0.58}, "gap_eV": {"r²SCAN+rVV10": 4.46, "HSE06-D3(BJ)": 5.2}, "dipole_e_Å": 0.54}, {"state": "the path's end", "is": "a minimum", "energy_eV": -1.67, "lengths_Å": {"H130–N114": 1.02, "Hf111–O129": 2.0, "O129–H130": 2.41, "Hf111–N114": 2.32}, "bonded_neighbours_Å": {"Hf111": "O98 2.00, O129 2.00, O124 2.02, O126 2.05, O103 2.33, N114 2.32", "N114": "H130 1.02, C115 1.48, C113 1.49, Hf111 2.32", "O129": "H131 0.96, Hf111 2.00", "H130": "N114 1.02"}, "bader_charges_e": {"Hf111": 2.74, "N114": -1.11, "O129": -1.28, "H130": 0.39}, "gap_eV": {"r²SCAN+rVV10": 6.03, "HSE06-D3(BJ)": 6.92}, "dipole_e_Å": 0.75}, {"state": "the surface after the step", "is": "a minimum", "lengths_Å": {"Hf111–O129": 1.91}, "stiff_vibrations_per_cm": [3725, 3838, 3880, 3955], "bonded_neighbours_Å": {"Hf111": "O129 1.91, O98 1.94, O124 1.99, O126 2.03, O103 2.35", "O129": "H131 0.95, Hf111 1.91"}, "bader_charges_e": {"Hf111": 2.71, "O129": -1.26}, "gap_eV": {"r²SCAN+rVV10": 6.47, "HSE06-D3(BJ)": 7.47}, "band_edges_from_the_vacuum_eV": {"r²SCAN+rVV10": {"highest_filled": -7.73, "lowest_empty": -1.26}, "HSE06-D3(BJ)": {"highest_filled": -8.63, "lowest_empty": -1.16}}, "dipole_e_Å": 0.32}, {"state": "the leaving gas", "is": "a molecule of C₃H₉N", "lengths_Å": {"H130–N114": 1.01}, "bonded_neighbours_Å": {"N114": "H130 1.01, C115 1.45, C113 1.45", "H130": "N114 1.01"}, "bader_charges_e": {"N114": -1.03, "H130": 0.33}, "homo_lumo_gap_eV": {"r²SCAN+rVV10": 5.15, "HSE06-D3(BJ)": 5.6}}]}, "structures": {"about": "Positions in Å of the reacting groups and the atoms that hold them, with the vacuum along +z. The slab is periodic in its plane, so two bonded atoms may be printed a cell apart. The minima and saddles are r²SCAN+rVV10's.", "the path's start": "O98 1.58 11.17 13.80; O103 4.78 11.62 14.21; Hf111 2.68 11.38 15.41; C112 -0.93 12.30 16.22; C113 0.29 12.27 17.14; N114 1.23 11.18 16.85; C115 0.69 9.87 17.19; H116 -1.55 11.41 16.33; H117 -0.62 12.35 15.17; H118 -1.55 13.17 16.44; H119 0.83 13.22 17.04; H120 -0.04 12.19 18.18; H121 1.43 9.09 17.01; H122 -0.20 9.62 16.60; H123 0.40 9.83 18.25; O124 2.86 13.38 15.45; O126 3.55 9.56 15.51; O129 3.96 11.57 17.46; H130 3.07 11.52 17.86; H131 4.28 12.46 17.63", "the saddle": "O98 1.60 11.18 13.79; O103 4.76 11.65 14.22; Hf111 2.70 11.34 15.40; C112 -0.91 12.19 15.98; C113 0.11 11.91 17.07; N114 1.10 10.88 16.73; C115 0.50 9.55 16.61; H116 -1.53 11.32 15.76; H117 -0.41 12.48 15.05; H118 -1.58 13.00 16.28; H119 0.65 12.83 17.30; H120 -0.41 11.61 17.99; H121 1.28 8.79 16.48; H122 -0.18 9.47 15.76; H123 -0.07 9.30 17.52; O124 2.78 13.33 15.55; O126 3.66 9.56 15.47; O129 3.38 11.28 17.62; H130 2.29 11.04 17.59; H131 3.51 12.09 18.12", "the path's end": "O98 1.62 11.20 13.80; O103 4.72 11.65 14.21; Hf111 2.77 11.29 15.43; C112 -0.90 11.96 15.76; C113 -0.13 11.26 16.87; N114 0.89 10.30 16.37; C115 0.30 9.17 15.63; H116 -1.51 11.26 15.18; H117 -0.22 12.47 15.08; H118 -1.57 12.69 16.20; H119 0.40 11.99 17.49; H120 -0.83 10.72 17.52; H121 1.09 8.46 15.37; H122 -0.16 9.53 14.71; H123 -0.46 8.66 16.23; O124 2.61 13.31 15.45; O126 3.72 9.48 15.41; O129 3.29 11.35 17.37; H130 1.35 9.92 17.20; H131 3.23 12.02 18.04"}, "run_times": ["search for the lowest product with the learned potential PET-MAD and D3(BJ), 4 runs (131 to 161 atoms): 421 to 1,077 s each on 16 vCPUs (AMD EPYC, Intel Xeon).", "first guesses at the step's saddles with the learned potential PET-MAD and D3(BJ), 4 runs (131 to 161 atoms): 570 to 890 s each on 16 vCPUs (AMD EPYC, Intel Xeon).", "relaxations with a learned potential, and not DFT, 5 runs (118 to 148 atoms): 31 to 71 s each on one shared H100.", "checks of the proposed structures with the learned potential PET-MAD and D3(BJ), 5 runs (131 to 161 atoms): 67 to 429 s each on 8 vCPUs (AMD EPYC, Intel Xeon).", "r²SCAN+rVV10 relaxation in our DFT code, with the learned potential PET-MAD choosing the steps, 25 runs (112 to 148 atoms): 32 to 201 s each on 16 vCPUs (AMD EPYC, Intel Xeon).", "r²SCAN+rVV10 single point in our DFT code, with a search for lower electronic states, 28 runs (112 to 148 atoms): 43 to 398 s each on 16 vCPUs (AMD EPYC, Intel Xeon).", "r²SCAN+rVV10 relaxation of a molecule in our DFT code, with the learned potential PET-MAD choosing the steps (49 atoms): 60 s on 16 vCPUs (AMD EPYC).", "r²SCAN+rVV10 single point of a molecule in our DFT code, with a search for lower electronic states (49 atoms): 68 s on 16 vCPUs (AMD EPYC).", "r²SCAN+rVV10 relaxation of a molecule in our DFT code, with the learned potential PET-MAD choosing the steps, 3 runs (3 to 13 atoms): 12 to 53 s each on 8 vCPUs (AMD EPYC, AMD EPYC 9755).", "r²SCAN+rVV10 single point of a molecule in our DFT code, with a search for lower electronic states, 3 runs (3 to 13 atoms): 15 to 73 s each on 8 vCPUs (AMD EPYC, AMD EPYC 9755).", "search for the step's paths with the learned potential PET-MAD and D3(BJ) (131 atoms): 4,813 s on 16 vCPUs (Intel Xeon).", "searches for saddles and their ends with a learned potential, and not DFT, 3 runs (131 atoms): 19 to 336 s each on one shared H100.", "turning groups about their bonds, with no energies: 2 s on 4 vCPUs (AMD EPYC).", "r²SCAN+rVV10 search for saddles and their ends in our DFT code, with the learned potential PET-MAD choosing the steps (131 atoms): 997 s on 16 vCPUs (AMD EPYC).", "rev-vdW-DF2 single point of a molecule in our DFT code, with a search for lower electronic states, 2 runs (3 to 13 atoms): 11 to 15 s each on 8 vCPUs (AMD EPYC).", "RPBE single point of a molecule in our DFT code, with a search for lower electronic states, 2 runs (3 to 13 atoms): 6 to 9 s each on 8 vCPUs (AMD EPYC).", "HSE06-D3(BJ) single point of a molecule in our DFT code, with a search for lower electronic states, 2 runs (3 to 13 atoms): 12 to 19 s each on 8 vCPUs (AMD EPYC).", "ωB97M-V single point of a molecule in our DFT code, with a search for lower electronic states, 2 runs (3 to 13 atoms): 34 to 52 s each on 8 vCPUs (AMD EPYC).", "rev-vdW-DF2 single point in our DFT code, with a search for lower electronic states (128 atoms): 51 s on 16 vCPUs (AMD EPYC).", "RPBE single point in our DFT code, with a search for lower electronic states (128 atoms): 92 s on 16 vCPUs (Intel Xeon).", "HSE06-D3(BJ) single point in our DFT code, with a search for lower electronic states (128 atoms): 411 s on 16 vCPUs (Intel Xeon).", "ωB97M-V single point in our DFT code, with a search for lower electronic states (128 atoms): 1,186 s on 16 vCPUs (Intel Xeon).", "rev-vdW-DF2 single points on 4 structures in our DFT code, with a search for lower electronic states (131 atoms): 306 s on 16 vCPUs (Intel Xeon).", "RPBE single points on 4 structures in our DFT code, with a search for lower electronic states (131 atoms): 196 s on 16 vCPUs (Intel Xeon).", "HSE06-D3(BJ) single points on 4 structures in our DFT code, with a search for lower electronic states (131 atoms): 1,765 s on 16 vCPUs (Intel Xeon).", "ωB97M-V single points on 4 structures in our DFT code, with a search for lower electronic states (131 atoms): 2,534 s on 16 vCPUs (AMD EPYC).", "r²SCAN+rVV10 force constants by finite differences in our DFT code, 5 runs (118 to 131 atoms): 823 to 2,927 s each on 16 vCPUs (AMD EPYC, Intel Xeon, Intel Xeon 6975P-C).", "r²SCAN+rVV10 force constants by finite differences in our DFT code, 2 runs (3 to 13 atoms): 35 to 155 s each on 8 vCPUs (AMD EPYC)."]}